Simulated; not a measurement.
{"formula": "Pb3US6", "space_group": "P2_1/c", "property": "Bader charges", "method": {"name": "r²SCAN+rVV10, with Bader's analysis of the density", "program": "our DFT code", "known_error": "In our tests on over 100 crystals, our DFT code's and VASP's mean charges of an element differed by 0.01 e in the median, and by about 0.3 e at most, in perchlorates, where our DFT code's match a calculation with all the electrons."}, "notes": ["A Bader charge is not an oxidation state: in a salt it's usually smaller, and in an alloy it also counts how the atoms share the space.", "Our own script averages the atoms' charges, and gives any maximum of the density on a bond between two like atoms of a non-metal or metalloid to those atoms.", "The values leave out spin–orbit coupling.", "The remaining notes are on the crystal's structure and ground state.", "The ground state's two gaps alone don't show whether spin–orbit coupling has inverted the bands.", "Without spin–orbit coupling, the gap in r²SCAN+rVV10 of a compound of Pb, Bi or Po can be far wider than the real one, as it is in PbTe and Bi₂Te₃.", "With spin–orbit coupling a gap in r²SCAN+rVV10 is usually too narrow, unless the bands are inverted, so it needn't be nearer the real one than the gap without."], "structure": {"cell": {"a": 6.859, "b": 7.569, "c": 11.789, "beta": 122}, "sites": [["Pb", "2a", 0, 0, 0], ["Pb", "4e", 0.2056, 0.0742, 0.7275], ["U", "2d", 0.5, 0, 0.5], ["S", "4e", 0.1402, 0.168, 0.4518], ["S", "4e", 0.2647, 0.7153, 0.4208], ["S", "4e", 0.404, 0.0596, 0.2627]], "relaxed_in": "r²SCAN+rVV10", "starting_structure": "a calculated one from the Alexandria database"}, "values": {"mean_charges_e": {"Pb": 1.14, "U": 2.17, "S": -0.93}, "mean_basin_volumes_Å3": {"Pb": 24.1, "U": 17.4, "S": 28.3}}, "ground_state": {"method": "r²SCAN+rVV10", "program": "our DFT code", "energy_above_hull_meV_per_atom": 64, "magnetic_order": "none"}, "run_times": {"this_property": ["Our DFT code, r²SCAN+rVV10 single point with Bader charges (20 atoms, 80 k-points): 46 s on 16 vCPUs (Intel Xeon)."]}}